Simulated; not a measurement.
{"material": "amorphous Zr₀.₇Ti₀.₃O₂ on Ge", "family": "amorphous insulators on silicon, germanium and other cubic channels", "design": {"channel": "Ge", "host": "Zr", "guest": "Ti", "share": 0.3, "nitrogen": 0}, "what": "one cell of amorphous Zr₀.₇Ti₀.₃O₂", "formula": "Ti10Zr23O66", "method": "Quenched from the melt with the learned potential PET-MAD, which also gave the vibrations, and relaxed with its cell in r²SCAN (our DFT code). The gap with vibrations is from one snapshot, so its difference from the gap at rest is noisy. A gap is at Γ. It passes over one filled level for every 20 anions, and up to as many empty ones that are spread over fewer than ten atoms. The optical permittivity is from r²SCAN in VASP.", "check_against_measurements": {"summary": "This method failed its check, against internal photoemission from one group on 12 channels and photoemission from seven groups on silicon. Between channels, a change in the insulator's conduction edge over the channel's valence edge was 0.68 eV off (root mean square), where 0.5 was allowed and predicting no change gives 0.70. A change of insulator was 0.69 eV off for electrons, against 0.64, and 0.87 for holes, against 0.92. Without silica, both were about twice as far off as predicting no change. Against internal photoemission, the conduction edges of insulators other than silica lay 0.5 eV too low on silicon, on average, and 0.5 eV too high on germanium. Barriers for holes were 0.7 eV too high on average, and Al₂O₃'s and HfO₂'s on silicon 0.9 to 2.3 eV too high. Nine of the alloy channels weren't compared, SiGe among them. The channel's gap, which the barrier for electrons subtracts, is unchecked, as are the density, the permittivity and the bonds.", "properties": {}}, "caveats": ["By our own rule, a cell is partly crystallised if its cations' strongest Bragg peak is over half a perfect crystal's. Glassy ones have 0.15 to 0.4 of it, and some lie between.", "The hybrid's gaps of these glasses can miss those of real films by about 2 eV either way. Silica's is 9.9 eV against a measured 8.9 (Afanas'ev and Stesmans, 2000)."], "quench_ps": 13.8, "partly_crystallised": false, "density_g_cm3": 4.832, "optical_permittivity_zz": 4.782, "gap_ev": {"r2scan": 3.63, "hse06": 4.863, "dielectric_dependent_pbe0": 5.233, "dielectric_dependent_pbe0_with_vibrations": 4.916}, "cations": {"Ti": {"anions_around": 5.8, "median_bond_angstrom": 1.964}, "Zr": {"anions_around": 6.609, "median_bond_angstrom": 2.156}}, "largest_force_left_ev_angstrom": 0.038, "structure_from_learned_potential": {"lattice_angstrom": [[10.764, 0.0, 0.0], [0.0, 10.764, 0.0], [0.0, 0.0, 10.764]], "sites_fractional": [["O", 0.2498, 0.3684, 0.7957], ["Zr", 0.1448, 0.9108, 0.394], ["O", 0.8547, 0.7239, 0.5002], ["O", 0.5866, 0.926, 0.527], ["Zr", 0.2333, 0.4966, 0.2004], ["Zr", 0.7617, 0.8473, 0.9754], ["O", 0.2191, 0.9608, 0.5766], ["Zr", 0.9387, 0.0183, 0.8069], ["O", 0.8991, 0.3432, 0.2399], ["O", 0.7651, 0.434, 0.6923], ["Ti", 0.8141, 0.577, 0.5857], ["O", 0.3544, 0.9853, 0.8033], ["O", 0.6075, 0.9935, 0.008], ["O", 0.4537, 0.2026, 0.9501], ["O", 0.6327, 0.7222, 0.9385], ["Ti", 0.4839, 0.7983, 0.4313], ["Zr", 0.8574, 0.1826, 0.1146], ["Zr", 0.5554, 0.5432, 0.2988], ["O", 0.5237, 0.3878, 0.4157], ["Zr", 0.4267, 0.021, 0.6154], ["O", 0.7716, 0.1158, 0.2526], ["O", 0.121, 0.5694, 0.8502], ["O", 0.2946, 0.1726, 0.6514], ["Ti", 0.2939, 0.874, 0.9225], ["O", 0.008, 0.3748, 0.7856], ["O", 0.8838, 0.675, 0.0339], ["O", 0.6989, 0.2553, 0.9979], ["O", 0.8158, 0.1887, 0.7857], ["O", 0.5062, 0.476, 0.9399], ["O", 0.5456, 0.9453, 0.2743], ["O", 0.8556, 0.0493, 0.9793], ["O", 0.7345, 0.6892, 0.6944], ["Ti", 0.8502, 0.3479, 0.8376], ["O", 0.2617, 0.5759, 0.6541], ["O", 0.1775, 0.6689, 0.2674], ["O", 0.1344, 0.7474, 0.5114], ["O", 0.3435, 0.1127, 0.1901], ["O", 0.735, 0.9495, 0.7872], ["O", 0.4007, 0.6414, 0.1965], ["Zr", 0.4183, 0.4795, 0.5667], ["Zr", 0.028, 0.637, 0.3943], ["Ti", 0.2996, 0.7783, 0.1887], ["Ti", 0.143, 0.1227, 0.5972], ["O", 0.4551, 0.1223, 0.4497], ["O", 0.9366, 0.3342, 0.9974], ["O", 0.2697, 0.4727, 0.017], ["Zr", 0.3382, 0.5409, 0.8523], ["O", 0.7111, 0.5087, 0.4717], ["Zr", 0.0459, 0.2792, 0.3424], ["Zr", 0.284, 0.1702, 0.8542], ["O", 0.8749, 0.6105, 0.2765], ["O", 0.5477, 0.1933, 0.2179], ["O", 0.9281, 0.9632, 0.6303], ["O", 0.0947, 0.1189, 0.7635], ["O", 0.0936, 0.4666, 0.3478], ["O", 0.9938, 0.8237, 0.3307], ["O", 0.2763, 0.3801, 0.5093], ["Zr", 0.6489, 0.1115, 0.8663], ["Ti", 0.4957, 0.0226, 0.1392], ["O", 0.2023, 0.0258, 0.9751], ["O", 0.1971, 0.7621, 0.0426], ["O", 0.1109, 0.0958, 0.4168], ["Ti", 0.1074, 0.3996, 0.9475], ["O", 0.145, 0.8367, 0.8133], ["O", 0.6654, 0.4699, 0.1648], ["O", 0.7787, 0.8745, 0.1515], ["O", 0.5308, 0.3456, 0.6459], ["Ti", 0.6631, 0.3511, 0.5528], ["Zr", 0.7709, 0.8717, 0.6041], ["O", 0.0564, 0.276, 0.5452], ["O", 0.3373, 0.8458, 0.3556], ["O", 0.179, 0.9388, 0.2093], ["O", 0.4216, 0.4099, 0.2085], ["O", 0.0308, 0.1474, 0.1876], ["Zr", 0.5398, 0.338, 0.0618], ["O", 0.0612, 0.5085, 0.088], ["Zr", 0.6505, 0.0757, 0.3839], ["O", 0.9272, 0.84, 0.8773], ["Zr", 0.1306, 0.4263, 0.6388], ["O", 0.7183, 0.2059, 0.5009], ["O", 0.4443, 0.6253, 0.4481], ["O", 0.9864, 0.5348, 0.5684], ["O", 0.4079, 0.8204, 0.5944], ["O", 0.4869, 0.5648, 0.7253], ["Zr", 0.2402, 0.7728, 0.6636], ["Zr", 0.3936, 0.251, 0.3257], ["Zr", 0.0478, 0.7083, 0.9477], ["Zr", 0.8054, 0.7947, 0.3057], ["O", 0.623, 0.7214, 0.3401], ["Ti", 0.1833, 0.0913, 0.1312], ["O", 0.5473, 0.108, 0.7172], ["O", 0.2156, 0.2985, 0.2587], ["O", 0.348, 0.7292, 0.843], ["O", 0.1757, 0.2491, 0.9939], ["O", 0.3919, 0.8885, 0.0752], ["Zr", 0.6418, 0.5788, 0.8337], ["O", 0.7824, 0.9409, 0.4239], ["Zr", 0.8614, 0.499, 0.1165], ["O", 0.7768, 0.4842, 0.9273]]}, "structure_after_r2scan": {"lattice_angstrom": [[10.786, 0.081, -0.23], [0.081, 10.762, 0.021], [-0.23, 0.021, 10.76]], "sites_fractional": [["O", 0.2534, 0.3652, 0.7974], ["Zr", 0.1418, 0.9106, 0.3891], ["O", 0.8529, 0.7239, 0.4993], ["O", 0.5843, 0.9233, 0.5277], ["Zr", 0.2334, 0.5013, 0.2021], ["Zr", 0.7672, 0.8468, 0.9722], ["O", 0.2197, 0.9592, 0.5736], ["Zr", 0.9391, 0.0235, 0.8091], ["O", 0.8995, 0.3456, 0.2356], ["O", 0.7707, 0.4367, 0.6888], ["Ti", 0.8171, 0.5766, 0.5811], ["O", 0.3513, 0.982, 0.8046], ["O", 0.6067, 0.9913, 0.0047], ["O", 0.452, 0.1999, 0.9547], ["O", 0.6339, 0.7269, 0.9291], ["Ti", 0.4827, 0.7901, 0.4424], ["Zr", 0.8549, 0.1825, 0.1168], ["Zr", 0.5588, 0.5403, 0.3056], ["O", 0.5227, 0.3841, 0.4229], ["Zr", 0.4248, 0.0189, 0.613], ["O", 0.7792, 0.1197, 0.2598], ["O", 0.1207, 0.5651, 0.848], ["O", 0.2909, 0.1703, 0.6506], ["Ti", 0.2921, 0.8721, 0.9206], ["O", 0.0103, 0.3728, 0.7851], ["O", 0.8835, 0.6724, 0.0214], ["O", 0.6952, 0.2531, 0.0067], ["O", 0.8131, 0.192, 0.7886], ["O", 0.5082, 0.4777, 0.9405], ["O", 0.5569, 0.9505, 0.2639], ["O", 0.8497, 0.0506, 0.9802], ["O", 0.7399, 0.6878, 0.6932], ["Ti", 0.8537, 0.3493, 0.8357], ["O", 0.2596, 0.574, 0.6576], ["O", 0.176, 0.6748, 0.2669], ["O", 0.1385, 0.7466, 0.5062], ["O", 0.3423, 0.1139, 0.1857], ["O", 0.7365, 0.9516, 0.7866], ["O", 0.3992, 0.6421, 0.202], ["Zr", 0.4166, 0.4739, 0.5711], ["Zr", 0.0272, 0.6396, 0.3914], ["Ti", 0.2997, 0.7802, 0.1898], ["Ti", 0.1391, 0.1208, 0.595], ["O", 0.4535, 0.1212, 0.4489], ["O", 0.9391, 0.3327, 0.9959], ["O", 0.271, 0.4718, 0.0197], ["Zr", 0.3385, 0.5386, 0.8556], ["O", 0.7113, 0.5061, 0.4657], ["Zr", 0.0504, 0.2823, 0.3397], ["Zr", 0.2841, 0.1677, 0.8534], ["O", 0.8713, 0.6171, 0.2695], ["O", 0.5486, 0.1943, 0.2197], ["O", 0.9264, 0.9603, 0.637], ["O", 0.0925, 0.1208, 0.759], ["O", 0.0925, 0.4712, 0.3433], ["O", 0.9869, 0.828, 0.3314], ["O", 0.2722, 0.3809, 0.5141], ["Zr", 0.6497, 0.1122, 0.8703], ["Ti", 0.496, 0.0247, 0.1306], ["O", 0.195, 0.0227, 0.9689], ["O", 0.1984, 0.76, 0.0416], ["O", 0.1049, 0.0953, 0.4143], ["Ti", 0.1086, 0.3994, 0.9485], ["O", 0.1451, 0.8308, 0.8082], ["O", 0.6645, 0.4716, 0.1683], ["O", 0.7809, 0.8718, 0.1489], ["O", 0.5396, 0.3462, 0.654], ["Ti", 0.6642, 0.3504, 0.5548], ["Zr", 0.769, 0.8707, 0.6082], ["O", 0.0564, 0.2777, 0.5408], ["O", 0.3429, 0.8474, 0.3582], ["O", 0.1783, 0.9391, 0.2077], ["O", 0.4247, 0.4116, 0.2106], ["O", 0.0359, 0.1528, 0.1828], ["Zr", 0.5392, 0.3417, 0.065], ["O", 0.0622, 0.5093, 0.0853], ["Zr", 0.6514, 0.0787, 0.3808], ["O", 0.9349, 0.8487, 0.8846], ["Zr", 0.1316, 0.4251, 0.6412], ["O", 0.7156, 0.2023, 0.5089], ["O", 0.4457, 0.619, 0.4539], ["O", 0.9874, 0.5355, 0.5646], ["O", 0.4105, 0.8172, 0.6023], ["O", 0.483, 0.5666, 0.7259], ["Zr", 0.2421, 0.7711, 0.6631], ["Zr", 0.3963, 0.2498, 0.3216], ["Zr", 0.0491, 0.7052, 0.9442], ["Zr", 0.7957, 0.7986, 0.3084], ["O", 0.6188, 0.7212, 0.3461], ["Ti", 0.1826, 0.0909, 0.1242], ["O", 0.54, 0.1051, 0.7226], ["O", 0.2193, 0.3053, 0.2611], ["O", 0.3488, 0.726, 0.8477], ["O", 0.179, 0.2471, 0.9924], ["O", 0.3896, 0.8889, 0.0773], ["Zr", 0.6415, 0.5819, 0.8291], ["O", 0.7797, 0.9426, 0.4285], ["Zr", 0.859, 0.5011, 0.1143], ["O", 0.7713, 0.4782, 0.9271]]}, "run_times": ["r²SCAN and HSE06 on the channel's crystal in our DFT code (8 atoms): 44 s on 16 vCPUs (Intel Xeon).", "melt, quench and vibrations of the glass with PET-MAD, 6 runs (99 atoms): 1,515 to 1,631 s each on 4 vCPUs (AMD EPYC).", "r²SCAN relaxation of the glass in our DFT code, 6 runs (99 atoms): 95 to 451 s each on 16 vCPUs (AMD EPYC, Intel Xeon).", "levels of the glass in our DFT code, once with HSE06 and twice with dielectric-dependent PBE0, 6 runs (99 atoms): 178 to 382 s each on 16 vCPUs (AMD EPYC, Intel Xeon).", "melt and quench of the insulator on the channel with PET-MAD, 10 runs (224 atoms): 711 to 2,291 s each on 16 vCPUs (AMD EPYC, Intel Xeon).", "r²SCAN relaxation of the stack in our DFT code, 10 runs (224 atoms): 190 to 788 s each on 16 vCPUs (AMD EPYC, Intel Xeon)."]}